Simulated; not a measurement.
{"formula": "FeNi5Al2", "space_group": "Pbam", "property": "relaxed structure and formation energy", "method": {"name": "r²SCAN", "program": "dft", "known_error": "On magnetic metals in our tests, it missed measured formation enthalpies by 0.08 eV per atom and volumes by 2% on average. Its competing phases and elements may have used any of our builds. Put on one zero, their energies agreed within 0.13 meV per atom in nine of ten, but about one magnetic run in fifty ended in another state."}, "notes": ["A learned potential took the relaxation's first steps, and DFT finished it. No distortion of lower symmetry was looked for, except any that an order of spins or orbitals brings, so the crystal may be unstable against one.", "The hull is built from a list of measured and predicted phases of these elements, in the same method. Most of those were relaxed by a learned potential and then loosely by DFT, which in a few left the potential's cell as it was.", "In our tests the cohesive energies of 22 transition metals missed by 0.4 eV per atom on average, and a compound carries its elements' errors in proportion.", "The states at the Fermi level are averaged over about 0.1 eV.", "A label such as Ni1 counts that element's sites, in the structure's order.", "The formation energy is relative to ferromagnetic bcc Fe, ferromagnetic fcc Ni and fcc Al.", "Our list of phases has no other structure of this formula, so none was compared.", "r²SCAN puts the magnetic metals Cr, Fe and Co too low in energy beside many of their compounds, so one that has been made can seem unstable, most of all where that element is among its competing phases. In our tests, the formation energies of CoSb, Co₂P, Zr₂Co, HfCo₂, FeGe, FeSi and Cr₃Si lay about 0.1 to 0.2 eV per atom above measured ones, but those of Pt's alloys with Cr or Fe (CrPt₃, FePt, FePt₃ and Fe₃Pt) lay about as far below.", "r²SCAN can give a metal moments that are too large, or that the real one lacks, and can choose the wrong order."], "structure": {"cell": {"a": 4.976, "b": 9.944, "c": 3.628}, "sites": [["Fe", "2a", 0, 0, 0], ["Ni", "2c", 0, 0.5, 0], ["Ni", "4g", 0.036, 0.2471, 0], ["Ni", "4h", 0.22, 0.8831, 0.5], ["Al", "4h", 0.2107, 0.6355, 0.5]], "relaxed_in": "r²SCAN", "before_relaxation": {"source": "a calculated one from the Alexandria database", "space_group": "Pbam", "cell": {"a": 5.034, "b": 10.068, "c": 3.639}, "sites": [["Fe", "2a", 0, 0, 0], ["Ni", "2c", 0, 0.5, 0], ["Ni", "4g", 0.0307, 0.247, 0], ["Ni", "4h", 0.2229, 0.8822, 0.5], ["Al", "4h", 0.2157, 0.634, 0.5]]}}, "values": {"formation_energy_eV_per_atom": -0.396, "energy_above_hull_meV_per_atom": 17, "cohesive_energy_eV_per_atom": 4.78, "band_gap_eV": 0.0, "states_at_fermi_level_per_eV_per_atom": 0.45, "unenhanced_sommerfeld_coefficient_mJ_per_K2_per_mol_of_atoms": 1.05, "density_g_per_cm3": 7.46, "volume_Å3_per_atom": 11.22, "magnetic_order": "ferromagnetic", "kind_of_order_is_decided_in_this_method": true, "net_moment_μB_per_formula_unit": 4.09, "dimensions_of_bonding": 3, "is_polar": false, "nearest_neighbours_Å": {"Fe–Ni": 2.42, "Ni–Al": 2.45}, "neighbours": {"Fe": "8 Ni (4 at 2.42, 2 at 2.46 and 2 at 2.49 Å) and 4 Al at 2.68 Å [cuboctahedron]", "Ni1": "2 Fe at 2.49 Å, 4 Al at 2.49 Å and 6 Ni (2 at 2.52 and 4 at 2.57 Å) [cuboctahedron]", "Ni2": "1 Fe at 2.46 Å, 4 Al (2 at 2.47 and 2 at 2.48 Å) and 7 Ni (2 at 2.49, 1 at 2.52 and 4 at 2.57 Å) [cuboctahedron]", "Ni3": "2 Fe at 2.42 Å, 4 Al at 2.45 to 2.54 Å and 6 Ni at 2.57 Å [cuboctahedron]", "Al": "10 Ni at 2.45 to 2.54 Å and 2 Fe at 2.68 Å [cuboctahedron]"}, "shortest_distances_of_other_pairs_Å": {"Al–Al": 3.37, "Fe–Fe": 3.63}, "lowest_mixture_of_other_formulas": [{"formula": "Ni2Al", "space_group": "Pmma", "share_of_atoms": 0.75, "formation_energy_eV_per_atom": -0.515, "structure_is_by_analogy": true}, {"formula": "FeNi", "space_group": "P4/mmm", "share_of_atoms": 0.25, "formation_energy_eV_per_atom": -0.105, "structure_is_from": "the Materials Project"}], "energy_above_that_mixture_meV_per_atom": 17}, "notes_on_the_results": {"notes": ["The relaxed crystal is itself among the listed phases, one from Alexandria."]}, "run_times": {"relaxation_and_ground_state": ["The learned potential PET-OMat, first guess at the structure, which DFT may not use (16 atoms): 9 s on 4 vCPUs (AMD EPYC).", "r²SCAN single point, 18 runs: from 13 s (16 atoms, 60 k-points, spin-polarised) to 13 min (32 atoms, 256 k-points, spin-polarised) on 4 vCPUs, summing to 34 min.", "r²SCAN single point (64 atoms, 60 k-points, spin-polarised, light settings): 6 s on one H100 GPU.", "r²SCAN single point (64 atoms, 60 k-points, spin-polarised, light settings): 82 s on 16 vCPUs (Intel Xeon).", "r²SCAN relaxation, 3 runs (spin-polarised): from 72 s (16 atoms, 216 k-points, 5 steps) to 2.7 min (32 atoms, 100 k-points, 5 steps) on 4 vCPUs, summing to 5.7 min.", "r²SCAN relaxation (32 atoms, 108 k-points, spin-polarised, 6 steps): 34 s on 16 vCPUs (AMD EPYC).", "r²SCAN single point with band energies (16 atoms, 512 k-points, bands at 240 k-points, spin-polarised): 1.8 min on 4 vCPUs (Intel Xeon 6975P-C).", "Together these used 3.3 vCPU-hours and 6 s of an H100."]}}